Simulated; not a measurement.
{"formula": "Rb2KCdF5", "space_group": "Immm", "property": "spin–orbit splittings at the band edges", "method": {"name": "r²SCAN with spin–orbit coupling", "program": "dft", "known_error": "In our tests on 11 semiconductors with no atom heavier than tellurium, r²SCAN's split-off energies were typically 5% under the measured ones (in Carrier and Wei, arXiv:cond-mat/0403409), while its gaps are usually too narrow, and its spin splittings have had only one test against measurement (Sakano et al., arXiv:1205.3005)."}, "notes": ["The bands, and so the gap, were made self-consistent with spin–orbit coupling, with no atom moved.", "The crystal has an inversion, which with time reversal keeps every level twofold, so no band's spins are split.", "Coordinates of k are in the reciprocal axes of the conventional cell.", "The remaining notes are on the crystal's structure and ground state.", "The gap of a halide in r²SCAN is typically 25 to 35% too narrow, by our tests."], "values": {"r²SCAN_gap_without_the_coupling_eV": 4.77, "r²SCAN_gap_with_the_coupling_eV": 4.76, "valence_top_at": "near k = (0.5, 0.5, 0.04)", "conduction_bottom_at": "Γ", "valence_spin_splitting_meV": 0, "valence_spin_splitting_coefficient_α_eV_Å": 0, "conduction_spin_splitting_meV": 0, "conduction_spin_splitting_coefficient_α_eV_Å": 0}, "structure": {"cell": {"a": 4.321, "b": 6.271, "c": 13.225}, "sites": [["Rb", "4i", 0, 0, 0.2885], ["K", "2b", 0, 0.5, 0.5], ["Cd", "2d", 0.5, 0, 0.5], ["F", "2c", 0.5, 0.5, 0], ["F", "8l", 0, 0.253, 0.1217]], "relaxed_in": "r²SCAN", "starting_structure": "a calculated one from the Alexandria database"}, "ground_state": {"method": "r²SCAN", "program": "dft", "energy_above_hull_meV_per_atom": 55, "magnetic_order": "none"}, "notes_on_the_results": {"notes": ["Without the coupling, neither edge is a threefold level that lies clear of the other bands, so no split-off energy is given."]}, "run_times": {"this_property": ["r²SCAN+SOC single point with band energies (9 atoms, 48 k-points, with a search for the band edges over many further k-points): 12 s on 16 vCPUs (Intel Xeon)."]}}